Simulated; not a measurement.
{"formula": "Na3P", "space_group": "P6_3cm", "property": "relaxed structure and formation energy", "method": {"name": "r²SCAN", "program": "dft", "known_error": "On compounds other than oxides and halides in our tests, it missed measured formation enthalpies by 0.06 eV per atom and volumes by 1.6% on average. Its competing phases and elements may have used any of our builds. Put on one zero, their energies agreed within 0.13 meV per atom in nine of ten, but about one magnetic run in fifty ended in another state."}, "notes": ["A learned potential took the relaxation's first steps, and DFT finished it. No distortion of lower symmetry was looked for, except any that an order of spins or orbitals brings, so the crystal may be unstable against one.", "The hull is built from a list of measured and predicted phases of these elements, in the same method. Most of those were relaxed by a learned potential and then loosely by DFT, which in a few left the potential's cell as it was.", "A label such as Na1 counts that element's sites, in the structure's order.", "The formation energy is relative to bcc Na and black P (measured enthalpies usually start from red P or else from white P, which lies higher)."], "values": {"formation_energy_eV_per_atom": -0.47, "energy_above_hull_meV_per_atom": 0, "cohesive_energy_eV_per_atom": 2.12, "band_gap_eV": 0.96, "gap_is_direct": true, "least_direct_gap_eV": 0.96, "density_g_per_cm3": 1.8, "volume_Å3_per_atom": 23.1, "magnetic_order": "none", "dimensions_of_bonding": 3, "is_polar": true, "nearest_neighbours_Å": {"Na–P": 2.85}, "neighbours": {"Na1": "3 P at 2.85 Å [NaP₃ trigonal plane]", "Na2": "3 P at 2.86 Å [NaP₃ trigonal plane]", "Na3": "4 P (1 at 2.91, 2 at 3.11 and 1 at 3.44 Å) and 7 Na at 3.00 to 3.25 Å [NaP₄ tetrahedron, uneven bonds, angles 98 to 120°]", "Na4": "4 P (1 at 2.91, 1 at 3.04 and 2 at 3.30 Å) and 7 Na at 3.00 to 3.28 Å [NaP₄ tetrahedron, uneven bonds, angles 96 to 124°]", "P": "11 Na at 2.85 to 3.44 Å"}, "lowest_mixture_of_other_formulas": [{"formula": "Na4P3", "space_group": "Cmcm", "share_of_atoms": 0.583, "formation_energy_eV_per_atom": -0.507, "structure_is_by_analogy": true}, {"formula": "Na", "share_of_atoms": 0.417}], "energy_above_that_mixture_meV_per_atom": -174}, "measured": ["Measured on Na3P (Na3As type, P63/mmc): density 1.74 g/cm³ (298 K).", "Measured on Na3P (P63/mmc): density 1.74 g/cm³.", "Measured on Na3P (Na3As type, P63/mmc): formation enthalpy -32 kcal/mol.", "Measured on Na3P (Na3As type, P63/mmc): formation enthalpy -0.347 eV/atom.", "Measured on Na3P (P63/mmc): volume 23.32 Å³/atom (165 K, diffraction)."], "structure": {"cell": {"a": 8.546, "c": 8.766}, "sites": [["Na", "2a", 0, 0, 0], ["Na", "4b", "1/3", "2/3", 0.0542], ["Na", "6c", 0.3056, 0, 0.2046], ["Na", "6c", 0.3579, 0, 0.8662], ["P", "6c", 0.3313, 0, 0.5354]], "relaxed_in": "r²SCAN", "before_relaxation": {"source": "a guess, made by putting other elements into another crystal's structure, and relaxing or resizing it with learned potentials", "space_group": "P6_3cm", "cell": {"a": 8.558, "c": 8.734}, "sites": [["Na", "2a", 0, 0, 0], ["Na", "4b", "1/3", "2/3", 0.0725], ["Na", "6c", 0.2989, 0, 0.2133], ["Na", "6c", 0.3635, 0, 0.8761], ["P", "6c", 0.3301, 0, 0.5445]]}}, "notes_on_the_results": {"notes": ["Through their 3 P, Na1 and Na2 each share edges with 6 Na, and corners with 18 Na (Na–P–Na 79 to 161°). Through their 4 P, Na3 and Na4 each share a face with 1 Na, edges with 6 Na, and corners with 25 Na (Na–P–Na 79 to 180°).", "Another structure of this formula, a measured one (COD 2207375) in space group P6_3/mmc, lies 1 meV per atom above the crystal, which counts as a tie, and has nearly the same volume.", "The relaxed crystal is itself among the listed phases, one built by analogy with a form of Na₃As.", "No moments survive from a start with parallel spins.", "The band gap is direct, at Γ.", "At its size, the gap in r²SCAN is typically 20 to 40% too narrow, by our tests, and can be under half the real one."]}, "run_times": {"relaxation_and_ground_state": ["The learned potential PET-MAD, first guess at the structure, which DFT may not use (24 atoms): 12 s on 4 vCPUs (AMD EPYC).", "r²SCAN single point, 2 runs (24 atoms): 34 s (5×5×5 k-mesh) and 49 s (3×3×3 k-mesh, spin-polarised) on 4 vCPUs (Intel Xeon).", "r²SCAN relaxation (24 atoms, 4×4×4 k-mesh, 4 steps): 16 s on 16 vCPUs (Intel Xeon).", "r²SCAN single point with band energies (24 atoms, 4×4×4 k-mesh, bands at 52 k-points): 38 s on 16 vCPUs (Intel Xeon).", "r²SCAN single point with band energies (24 atoms, 4×4×4 k-mesh, bands at 3 k-points): 32 s on 4 vCPUs (Intel Xeon).", "Together these used 23 vCPU-minutes."]}}